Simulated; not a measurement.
{"formula": "Co3SnO8", "space_group": "P6_3mc", "property": "band gap and magnetic moments under pressure", "method": {"name": "r²SCAN+U (U = 2.3 eV on Co), from cells of slightly less and more volume with the shape and atoms relaxed, at 0 K", "program": "dft", "known_error": "In our tests of r²SCAN on nine mostly stiff crystals without moments, the gap's dE/d ln V was on average 1.0 eV from the measured one and its dE/dP 7 meV per GPa, though a soft crystal's error per GPa can be many times that, and those tests say nothing of a magnet's slopes."}, "notes": ["The slopes leave out spin–orbit coupling, which can change them.", "The remaining notes are on the crystal's structure and ground state.", "In our tests on oxides, the gap in r²SCAN with a U missed measured ones by 0.5 eV on average, and was about as often too wide as too narrow.", "r²SCAN+U can choose the wrong magnetic order, or give one to a crystal that really has none."], "caution": "The crystal's structure or ground state is in some doubt; see the notes after the results.", "structure": {"cell": {"a": 5.61, "c": 9.236}, "sites": [["Co", "6c", 0.1675, 0.8325, 0], ["Sn", "2b", "1/3", "2/3", 0.2785], ["O", "2a", 0, 0, 0.105], ["O", "2b", "1/3", "2/3", 0.8937], ["O", "6c", 0.1571, 0.8429, 0.3959], ["O", "6c", 0.4838, 0.5162, 0.1129]], "relaxed_in": "r²SCAN+U (U = 2.3 eV on Co)", "starting_structure": "a calculated one from the Alexandria database"}, "values": {"gap_slope_with_pressure_meV_per_GPa": -9.8, "gap_slope_with_log_volume_eV": 1.47, "least_direct_gap_slope_with_log_volume_eV": 1.52, "log_moment_slope_with_log_volume": 0.81, "hydrostatic_bulk_modulus_GPa": 150}, "ground_state": {"method": "r²SCAN+U", "program": "dft", "energy_above_hull_meV_per_atom": 187, "band_gap_eV": 1.46, "band_gap_with_spin_orbit_eV": 1.45, "magnetic_order": "ferromagnetic", "kind_of_order_is_decided_in_this_method": false}, "notes_on_the_results": {"notes": ["With 2% less and more volume (steps of 0.02 in ln V), and the shape and atoms relaxed, in the same magnetic order, the pressure changes by +3.13 and −2.87 GPa, which is a bulk modulus of 150 GPa. Each 1% of volume changes a by 0.27% and c by 0.45%.", "The r²SCAN+U gap changes by −30 meV when squeezed and by +29 meV when stretched, so dE/d ln V is 1.47 eV and dE/dP is −9.8 meV per GPa.", "The least direct gap changes by −30 meV when squeezed and by +31 meV when stretched, so its dE/d ln V is 1.52 eV and its dE/dP is −10.1 meV per GPa.", "The integral of the spin density's size, which is 0.34 μB per atom, changes by −1.53% when squeezed and by +1.72% when stretched, so d ln m/d ln V is 0.81. The net moment doesn't change.", "The remaining notes are on the crystal's structure and ground state.", "The magnetic order is undecided, since the lowest states are too close to rank with confidence."]}, "run_times": {"this_property": ["r²SCAN+U relaxation in a fixed cell, 5 runs (24 atoms, 196 k-points, spin-polarised): from 24 s to 63 s (both of those: 2 steps) on 16 vCPUs, summing to 3.6 min.", "r²SCAN+U single point with band energies, 3 runs (24 atoms, 196 k-points, spin-polarised): from 22 s (bands at 32 k-points) to 23 s (bands at 35 k-points) on 16 vCPUs (AMD EPYC), summing to 67 s.", "Together these used 75 vCPU-minutes."]}}